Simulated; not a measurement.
{"formula": "CePd2Ga3", "space_group": "P6/mmm", "property": "altermagnetism and spin splitting", "method": {"name": "r²SCAN", "program": "dft", "known_error": "Its classing of a given order agreed with a second analysis for all 137 antiferromagnets in our tests, so it is as sure as the calculated order and structure."}, "notes": ["The remaining notes are on the crystal's structure and ground state.", "r²SCAN leaves the 4f electron of trivalent Ce at the Fermi level, which can make an insulator a metal. A partly filled 4f shell has several states in r²SCAN, and a calculation can end in one that is up to 0.1 eV per atom above the lowest.", "r²SCAN can give a metal moments that are too large, or that the real one lacks, and can choose the wrong order."], "caution": "The crystal's structure or ground state is in some doubt; see the notes after the results.", "values": {"is_altermagnet": false, "largest_spin_moment_within_a_sphere_μB": 0.9}, "structure": {"cell": {"a": 5.382, "c": 4.29}, "sites": [["Ce", "1a", 0, 0, 0], ["Pd", "2c", "1/3", "2/3", 0], ["Ga", "3g", 0.5, 0, 0.5]], "relaxed_in": "r²SCAN", "starting_structure": "a measured one from the Crystallography Open Database"}, "ground_state": {"method": "r²SCAN", "program": "dft", "energy_above_hull_meV_per_atom": 13, "magnetic_order": "antiferromagnetic", "kind_of_order_is_decided_in_this_method": false}, "notes_on_the_results": {"notes": ["In the calculated order, spins are opposed in all of the Ce–Ce pairs at 4.29 Å and in 2/3 at 5.38 Å. The real crystal's pattern can be another.", "It isn't an altermagnet, since a translation takes one spin's atoms to the other's, which makes the two spins' bands the same at every k-point. None of the orders that were searched is one.", "The remaining notes are on the crystal's structure and ground state.", "The magnetic order is undecided, since the lowest states are too close to rank with confidence."]}}